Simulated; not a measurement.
{"formula": "Sn3Te2Se", "space_group": "P-3m1", "property": "relaxed structure and formation energy", "method": {"name": "r²SCAN+rVV10", "program": "our DFT code", "known_error": "On compounds with a large volume per atom in our tests, it missed measured formation enthalpies by 0.06 eV per atom and volumes by 1.7% on average. Its competing phases and elements may have used any of our builds. Put on one zero, their energies agreed within 0.13 meV per atom in nine of ten, but about one magnetic run in fifty ended in another state."}, "notes": ["A learned potential took the relaxation's first steps, and DFT finished it. No distortion of lower symmetry was looked for, except any that an order of spins or orbitals brings, so the crystal may be unstable against one.", "The values with spin–orbit coupling rest on a further run, with no atom moved. All the others leave it out. In our tests on six compounds, our DFT code and VASP differed by 0.01 eV per atom on average in the coupling's effect on the formation energy.", "The hull is built from a list of measured and predicted phases of these elements, in the same method. Most of those were relaxed by a learned potential and then loosely by DFT, which in a few left the potential's cell as it was.", "A label such as Sn1 counts that element's sites, in the structure's order.", "The formation energy is relative to grey Sn, trigonal Te and trigonal Se.", "Our list of phases has no other structure of this formula, so none was compared.", "The relaxed crystal is itself among the listed phases, one from the Materials Project.", "Its two gaps alone don't show whether spin–orbit coupling has inverted the bands."], "caution": "Some of these results are doubtful; see the notes after them.", "structure": {"cell": {"a": 4.398, "c": 10.709}, "sites": [["Sn", "1a", 0, 0, 0], ["Sn", "2d", "1/3", "2/3", 0.3481], ["Te", "2d", "1/3", "2/3", 0.826], ["Se", "1b", 0, 0, 0.5]], "relaxed_in": "r²SCAN+rVV10", "before_relaxation": {"source": "a calculated one from the Materials Project", "space_group": "P-3m1", "cell": {"a": 4.428, "c": 10.793}, "sites": [["Sn", "1a", 0, 0, 0], ["Sn", "2d", "1/3", "2/3", 0.3483], ["Te", "2d", "1/3", "2/3", 0.8258], ["Se", "1b", 0, 0, 0.5]]}}, "values": {"formation_energy_eV_per_atom": -0.329, "energy_above_hull_meV_per_atom": 19, "cohesive_energy_eV_per_atom": 3.35, "band_gap_eV": 0.0, "states_at_fermi_level_per_eV_per_atom": 0.005, "unenhanced_sommerfeld_coefficient_mJ_per_K2_per_mol_of_atoms": 0.013, "density_g_per_cm3": 6.39, "volume_Å3_per_atom": 29.9, "magnetic_order": "none", "formation_energy_with_spin_orbit_eV_per_atom": -0.317, "band_gap_with_spin_orbit_eV": 0.13, "dimensions_of_bonding": 3, "is_polar": false, "nearest_neighbours_Å": {"Sn–Se": 3.02, "Sn–Te": 3.15}, "neighbours": {"Sn1": "6 Te at 3.15 Å [SnTe₆ octahedron]", "Sn2": "3 Se at 3.02 Å and 3 Te at 3.15 Å [SnSe₃Te₃ octahedron]", "Te": "6 Sn at 3.15 Å", "Se": "6 Sn at 3.02 Å"}, "lowest_mixture_of_other_formulas": [{"formula": "SnTe", "space_group": "Fm-3m", "share_of_atoms": 0.667, "formation_energy_eV_per_atom": -0.283, "structure_is_from": "the Materials Project"}, {"formula": "SnSe", "space_group": "Pnma", "share_of_atoms": 0.333, "formation_energy_eV_per_atom": -0.478, "structure_is_from": "the Materials Project"}], "energy_above_that_mixture_meV_per_atom": 19}, "notes_on_the_results": {"notes": ["The states at the Fermi level are averaged over about 0.1 eV. The mesh of k-points doesn't resolve so few, so they and the Sommerfeld coefficient are only rough.", "Through its 6 Te, Sn1 shares edges with 12 Sn, and corners with 6 Sn (Sn–Te–Sn 180°). Through its 3 Te and 3 Se, Sn2 shares edges with 12 Sn, and corners with 6 Sn (Sn–Se/Te–Sn 180°).", "No moments survive from a start with parallel spins.", "Any gap is under 0.05 eV, as the valence and conduction bands touch or nearly do.", "Its bands, in r²SCAN+rVV10, touch or overlap only slightly, and that functional can close a real gap."]}, "run_times": {"relaxation_and_ground_state": ["The learned potential PET-MAD, first guess at the structure, which DFT may not use (6 atoms): 13 s on 4 vCPUs (AMD EPYC).", "Our DFT code, r²SCAN+rVV10 single point, 2 runs (6 atoms): 7 s (75 k-points, spin-polarised) and 19 s (243 k-points) on 4 vCPUs.", "Our DFT code, r²SCAN+rVV10 relaxation (6 atoms, 144 k-points, 6 steps): 10 s on 4 vCPUs (Intel Xeon 6975P-C).", "Our DFT code, r²SCAN+rVV10 single point with band energies, 4 runs (6 atoms, 144 k-points): from 6 s (bands at 11 k-points) to 57 s (bands at 450 k-points) on 4 vCPUs (Intel Xeon), summing to 79 s.", "Our DFT code, r²SCAN+rVV10 single point with density of states (6 atoms, 144 k-points, 1,152-point k-mesh for the density of states): 6 s on 4 vCPUs (AMD EPYC 9R45).", "Our DFT code, r²SCAN+rVV10+SOC single point with density of states (6 atoms, 144 k-points, 1,152-point k-mesh for the density of states): 61 s on 4 vCPUs (Intel Xeon Platinum 8259CL).", "Our DFT code, r²SCAN+rVV10+SOC single point with band energies, 2 runs (6 atoms, 144 k-points): 11 s (bands at 9 k-points) and 74 s (with a search for the band edges over many further k-points) on 4 vCPUs (Intel Xeon).", "Together these used 19 vCPU-minutes."]}}